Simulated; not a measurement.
{"formula": "HfSnS3", "space_group": "Pnma", "property": "point defect", "of": {"defect": "Nb on Hf's site"}, "method": {"name": "DD-RSH-CAM supercell at one k-point, with the atoms held where r²SCAN+rVV10 left them after a search in PBEsol, and corrected for its size", "program": "VASP 6.6.1, with our DFT code for the band gap and the permittivities, and pydefect 0.10.1 for the correction", "known_error": "Seventeen donors' levels were 0.19 eV from measured ones on average, but the six deeper than 0.1 eV were 0.4 off and the worst 1.7."}, "notes": ["Charges from +1 to −3 were calculated, in a supercell of 60 atoms whose images lie 9.9 Å apart. There, at one mean-value k-point, away from Γ, VASP relaxed 21 defect structures with PBEsol, and then, with r²SCAN+rVV10, the best at each charge that the defect held. A relaxation stops, often at its first step in the second functional, once it is predicted to gain under 4 meV more in the first or 8 meV in the second, and that gain is counted. One that runs out of steps may have up to 50 meV left. The size correction (after Kumagai and Oba) uses a static permittivity of 15 to 28 by axis.", "Each charge's spin was chosen at a k-point that splits degenerate levels, and in PBEsol unless another came close there, so a higher one may be the true one. Only the nearest neighbours are listed, so longer bonds may be left out.", "The remaining notes are on the crystal's structure and ground state.", "The gap in r²SCAN+rVV10 is typically 20 to 30% too narrow, by our tests."], "caution": "Some of these results are doubtful; see the notes after them.", "structure": {"cell": {"a": 9.232, "b": 3.694, "c": 13.888}, "sites": [["Hf", "4c", 0.1604, 0.25, 0.0498], ["Sn", "4c", 0.0439, 0.25, 0.6712], ["S", "4c", 0.0142, 0.25, 0.8933], ["S", "4c", 0.1723, 0.25, 0.4942], ["S", "4c", 0.2691, 0.25, 0.2158]], "relaxed_in": "r²SCAN+rVV10", "starting_structure": "a measured one from the Crystallography Open Database"}, "values": {"host_band_gap_eV": 1.82, "stable_charges": [1, 0, -1, -2], "transition_levels": [{"charges": "+1/0", "above_valence_band_eV": 0.79, "below_conduction_band_eV": 1.03}, {"charges": "0/-1", "above_valence_band_eV": 1.2, "below_conduction_band_eV": 0.62}, {"charges": "-1/-2", "above_valence_band_eV": 1.71, "below_conduction_band_eV": 0.11}]}, "ground_state": {"method": "r²SCAN+rVV10", "program": "our DFT code", "energy_above_hull_meV_per_atom": 0, "magnetic_order": "none"}, "notes_on_the_results": {"notes": ["VASP then ran DD-RSH-CAM on five of the defect's structures and on the perfect cell, with the atoms held. Those are the states that were stable in r²SCAN or might become so, with any other spin that lay lowest in PBEsol but that neither of the two could hold, and the hybrid hasn't tested any other charge. The valence-band top is the perfect cell's highest level, moved by r²SCAN's step from its k-point to the true top, and the gap of 1.8 eV is DD-RSH-CAM's by our DFT code. These values leave out spin–orbit coupling, which hardly changes the ground state's gap. DD-RSH-CAM's share of exact exchange falls from 100% at short range to 13% at long range, which is the inverse of the crystal's electronic permittivity, and is half way between at 0.4 Å. Where a band edge is made of d levels whose shell isn't full, DD-RSH-CAM's gap can be far too wide: by 1 to 3 eV in the monoxides from MnO to NiO (Liu et al., 2020, J. Phys.: Condens. Matter 32, 015502). In our tests it is 0.7 eV too wide in TiO₂, whose shell is empty, and in LiCoO₂, whose cobalt has no moment, it is 6.5 eV where HSE06 gives 4.2.", "As the Fermi level rises through the gap, the defect's charge goes from +1 to 0, then −1, then −2. (+1/0) lies 0.79 eV above the valence-band top and 1.03 eV below the conduction-band bottom. (0/−1) lies 1.20 eV above the valence-band top and 0.62 eV below the conduction-band bottom. (−1/−2) lies 1.71 eV above the valence-band top and 0.11 eV below the conduction-band bottom.", "Counting from the valence-band top, the study from r²SCAN+rVV10's energies, in HSE06's gap of 1.7 eV, has (+1/0) at 0.84 eV; (0/−1) at 1.15 eV; (−1/−2) at 1.53 eV. That puts (+1/0) 0.83 eV, (0/−1) 0.52 eV and (−1/−2) 0.14 eV below HSE06's conduction-band bottom.", "At a charge of +1, it has 6 S at 2.42 to 2.56 Å, where Hf had 6 S at 2.51 to 2.58 Å. At a charge of 0, with one unpaired electron and 84% of the atoms' spin on one Nb, it has 6 S at 2.43 to 2.58 Å, where Hf had 6 S at 2.51 to 2.58 Å. At a charge of −1, with two unpaired electrons and 86% of the atoms' spin on one Nb, it has 6 S at 2.52 to 2.63 Å, where Hf had 6 S at 2.51 to 2.58 Å. At a charge of −2, with three unpaired electrons and 79% of the atoms' spin on one Nb, it has 6 S at 2.55 to 2.63 Å, where Hf had 6 S at 2.51 to 2.58 Å.", "Where Nb has a partly filled d or f shell, its levels are less sure, since its structures and spins come from semilocal functionals, and a hybrid too can misplace such a shell. That near the conduction-band bottom, and at so high a charge, (−1/−2) may not lie in the gap at all, given the error of the correction for the cell's size."]}, "run_times": {"this_property": ["Our DFT code, r²SCAN DFPT permittivity and Born charges with their ground state (20 atoms, 60 k-points, further k-points of its own for the field's response): 2.6 min on 16 vCPUs (AMD EPYC).", "Our DFT code, RPA@r²SCAN dielectric matrix at one q-point with its ground state (20 atoms, 3 k-points, 1,976 empty bands, 150 eV screening cutoff): 2.3 min on 16 vCPUs (Intel Xeon).", "Our DFT code, DD-RSH-CAM single point (20 atoms, 32 k-points): 3.3 min on 32 vCPUs (Intel Xeon).", "Our DFT code, DD-RSH-CAM's screened stand-in single point with band energies (20 atoms, 32 k-points, bands at 4 k-points): 4.3 min on 32 vCPUs (Intel Xeon).", "Our DFT code, r²SCAN single point, 2 runs (20 atoms): 7 s (20 k-points) and 30 s (84 k-points) on 4 vCPUs (AMD EPYC).", "Our DFT code, r²SCAN single point with band energies, 2 runs (20 atoms, 20 k-points): 11 s (bands at 20 k-points) and 14 s (bands at 92 k-points) on 16 vCPUs (AMD EPYC).", "Our DFT code, HSE06 single point with band energies (20 atoms, 32 k-points, bands at 4 k-points): 3.8 min on 32 vCPUs (AMD EPYC).", "Our DFT code, r²SCAN single point with band energies (20 atoms, 48 k-points, bands at 4 k-points): 32 s on 4 vCPUs (AMD EPYC).", "Our DFT code, r²SCAN DFPT Γ-point phonons, permittivity and Born charges with their ground state (20 atoms, 60 k-points, further k-points of its own for the field's response): 3.5 min on 16 vCPUs (AMD EPYC).", "pydefect, finite-size charge corrections, 28 runs: 2 to 4 s each on 4 vCPUs, summing to 64 s.", "Its runs, timed or not, include those on the perfect crystal, and the semilocal search for the defect's structures."]}}